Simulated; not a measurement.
{"material": "amorphous BeO on InP", "family": "amorphous insulators on silicon, germanium and other cubic channels", "design": {"channel": "InP", "host": "Be", "guest": null, "share": 0.5, "nitrogen": 0}, "what": "one periodic stack of amorphous BeO and InP(001), with two interfaces", "formula": "Be105In48O117P40", "method": "A stack is periodic, with two abrupt interfaces on InP(001), and has no native oxide, interlayer, hydrogen or fixed charge. Both of the channel's faces end in In. The insulator has just enough extra anions to take the electrons of the faces' cut bonds. The insulator was melted and quenched between the faces by the learned potential PET-MAD, with every mass set to 25 u, under restraints that keep the channel whole, its back bonds free of anions, the anions apart and the film unpolarised. Then r²SCAN relaxed it for up to about eight steps at one k-point, with the channel's inner planes held, and lined up the two sides by the potentials at their atoms. The insulator's edges are medians over 6 cells of the glass alone, which PET-MAD quenched and r²SCAN relaxed. They are from PBE0 with 1/ε∞ of exact exchange, in one snapshot of PET-MAD's zero-point and 300 K vibrations. The channel's edges are HSE06's at r²SCAN's lattice, with the valence edge raised as spin–orbit coupling raises r²SCAN's. The code is our DFT code, but for the channel's lattice and spin–orbit shift and the glass's ε∞, which are VASP's.", "check_against_measurements": {"summary": "This method failed its check, against internal photoemission from one group on 12 channels and photoemission from seven groups on silicon. Between channels, a change in the insulator's conduction edge over the channel's valence edge was 0.68 eV off (root mean square), where 0.5 was allowed and predicting no change gives 0.70. A change of insulator was 0.69 eV off for electrons, against 0.64, and 0.87 for holes, against 0.92. Without silica, both were about twice as far off as predicting no change. Against internal photoemission, the conduction edges of insulators other than silica lay 0.5 eV too low on silicon, on average, and 0.5 eV too high on germanium. Barriers for holes were 0.7 eV too high on average, and Al₂O₃'s and HfO₂'s on silicon 0.9 to 2.3 eV too high. Nine of the alloy channels weren't compared, SiGe among them. The channel's gap, which the barrier for electrons subtracts, is unchecked, as are the density, the permittivity and the bonds.", "properties": {}}, "caveats": ["The potential feels no long-range field, and it sets where the ions near the interface end up, and so the interface's dipole. Melting eight pairs again in r²SCAN moved their mean barriers by up to 0.7 eV, and the standard errors leave that out.", "A stack has a gap if r²SCAN gives it over 0.3 eV at its one k-point. The others are averaged in, and the mean is unsound if they are the majority.", "By our own rule, a cell is partly crystallised if its cations' strongest Bragg peak is over half a perfect crystal's. Glassy ones have 0.15 to 0.4 of it, and some lie between.", "The hybrid's gaps of these glasses can miss those of real films by about 2 eV either way. Silica's is 9.9 eV against a measured 8.9 (Afanas'ev and Stesmans, 2000)."], "this_stack": {"electron_barrier_ev": 3.652, "hole_barrier_ev": 3.354, "r2scan_gap_at_one_k_point_ev": 1.698}, "mean_of_all_stacks": {"electron_barrier_ev": 4.025, "hole_barrier_ev": 2.981, "percent_with_a_gap": 100.0}, "partly_crystallised": false, "strongest_bragg_peak_of_the_cations": 0.181, "mean_atom_of_the_channel_faces": {"bonds_to_insulator_anions": 2.125, "bonds_to_insulator_cations": 0.25, "bonds_along_the_face": 0.0, "share_with_under_four_bonds": 0.0}, "largest_force_left_ev_angstrom": 0.116, "quench_ps": 14.7, "structure_from_learned_potential": {"lattice_angstrom": [[11.81, 0.0, 0.0], [0.0, 11.81, 0.0], [0.0, 0.0, 31.142]], "sites_fractional": [["In", 0.0338, 0.9657, 0.4788], ["In", 0.2174, 0.2282, 0.4787], ["In", 0.0329, 0.5143, 0.4638], ["In", 0.2502, 0.752, 0.4814], ["In", 0.4995, 0.0148, 0.4676], ["In", 0.748, 0.2461, 0.4694], ["In", 0.5452, 0.5378, 0.4727], ["In", 0.7787, 0.7763, 0.4634], ["P", 0.1304, 0.3635, 0.423], ["P", 0.3688, 0.1409, 0.4272], ["P", 0.1411, 0.8639, 0.422], ["P", 0.3836, 0.6319, 0.4319], ["P", 0.6278, 0.381, 0.4263], ["P", 0.8916, 0.117, 0.4322], ["P", 0.6274, 0.885, 0.424], ["P", 0.8886, 0.6283, 0.423], ["In", 0.9954, 0.2449, 0.3788], ["In", 0.2542, 0.0053, 0.379], ["In", 0.0067, 0.7549, 0.3759], ["In", 0.2588, 0.5035, 0.3811], ["In", 0.501, 0.2561, 0.3791], ["In", 0.7592, 0.0099, 0.3798], ["In", 0.5019, 0.7524, 0.3796], ["In", 0.7547, 0.5038, 0.3786], ["P", 0.125, 0.125, 0.3318], ["P", 0.375, 0.375, 0.3318], ["P", 0.125, 0.625, 0.3318], ["P", 0.375, 0.875, 0.3318], ["P", 0.625, 0.125, 0.3318], ["P", 0.875, 0.375, 0.3318], ["P", 0.625, 0.625, 0.3318], ["P", 0.875, 0.875, 0.3318], ["In", 0.0, 0.0, 0.2844], ["In", 0.25, 0.25, 0.2844], ["In", 0.0, 0.5, 0.2844], ["In", 0.25, 0.75, 0.2844], ["In", 0.5, 0.0, 0.2844], ["In", 0.75, 0.25, 0.2844], ["In", 0.5, 0.5, 0.2844], ["In", 0.75, 0.75, 0.2844], ["P", 0.125, 0.375, 0.237], ["P", 0.375, 0.125, 0.237], ["P", 0.125, 0.875, 0.237], ["P", 0.375, 0.625, 0.237], ["P", 0.625, 0.375, 0.237], ["P", 0.875, 0.125, 0.237], ["P", 0.625, 0.875, 0.237], ["P", 0.875, 0.625, 0.237], ["In", 0.0, 0.25, 0.1896], ["In", 0.25, 0.0, 0.1896], ["In", 0.0, 0.75, 0.1896], ["In", 0.25, 0.5, 0.1896], ["In", 0.5, 0.25, 0.1896], ["In", 0.75, 0.0, 0.1896], ["In", 0.5, 0.75, 0.1896], ["In", 0.75, 0.5, 0.1896], ["P", 0.125, 0.125, 0.1422], ["P", 0.375, 0.375, 0.1422], ["P", 0.125, 0.625, 0.1422], ["P", 0.375, 0.875, 0.1422], ["P", 0.625, 0.125, 0.1422], ["P", 0.875, 0.375, 0.1422], ["P", 0.625, 0.625, 0.1422], ["P", 0.875, 0.875, 0.1422], ["In", 0.0053, 0.9982, 0.0902], ["In", 0.2503, 0.243, 0.0936], ["In", 0.9971, 0.5046, 0.094], ["In", 0.247, 0.7566, 0.0914], ["In", 0.4976, 0.0007, 0.0937], ["In", 0.7566, 0.247, 0.0941], ["In", 0.5016, 0.5054, 0.0947], ["In", 0.752, 0.7522, 0.0937], ["P", 0.1253, 0.376, 0.0487], ["P", 0.3685, 0.1146, 0.0431], ["P", 0.1407, 0.8888, 0.0399], ["P", 0.3905, 0.6394, 0.044], ["P", 0.6386, 0.3864, 0.0508], ["P", 0.8896, 0.1404, 0.0423], ["P", 0.64, 0.893, 0.0472], ["P", 0.8794, 0.6351, 0.0438], ["In", 0.9989, 0.2885, 0.9908], ["In", 0.2884, 0.019, 0.9709], ["In", 0.0215, 0.7524, 0.9974], ["In", 0.2816, 0.4791, 0.0102], ["In", 0.505, 0.256, 0.0118], ["In", 0.7444, 0.0385, 0.9968], ["In", 0.5166, 0.7821, 0.9972], ["In", 0.7643, 0.4975, 0.9979], ["Be", 0.9202, 0.8893, 0.7855], ["Be", 0.0987, 0.3919, 0.5547], ["Be", 0.6757, 0.0864, 0.5361], ["O", 0.906, 0.6456, 0.7374], ["O", 0.9053, 0.3877, 0.8819], ["Be", 0.6722, 0.6602, 0.9245], ["O", 0.1544, 0.6088, 0.4959], ["O", 0.5014, 0.0896, 0.7769], ["Be", 0.8649, 0.3189, 0.7796], ["Be", 0.0006, 0.7369, 0.7172], ["Be", 0.6785, 0.2394, 0.943], ["Be", 0.6923, 0.5828, 0.8073], ["Be", 0.503, 0.0459, 0.8997], ["O", 0.3825, 0.4583, 0.8187], ["O", 0.2286, 0.5594, 0.7785], ["Be", 0.2016, 0.6208, 0.6965], ["Be", 0.5929, 0.796, 0.697], ["O", 0.5989, 0.1331, 0.8929], ["Be", 0.6088, 0.5593, 0.6623], ["O", 0.1656, 0.0713, 0.5039], ["Be", 0.4728, 0.5098, 0.7882], ["O", 0.2033, 0.1373, 0.8714], ["O", 0.8636, 0.1887, 0.7764], ["O", 0.5335, 0.9204, 0.8968], ["O", 0.1943, 0.7284, 0.6054], ["Be", 0.5096, 0.6762, 0.5577], ["O", 0.9648, 0.9668, 0.8868], ["O", 0.6265, 0.3002, 0.7534], ["O", 0.1062, 0.0865, 0.603], ["O", 0.7456, 0.0736, 0.6413], ["O", 0.4438, 0.9977, 0.6417], ["O", 0.3932, 0.7347, 0.5534], ["Be", 0.3088, 0.3324, 0.9456], ["O", 0.3764, 0.0753, 0.9085], ["O", 0.8432, 0.404, 0.7376], ["O", 0.2876, 0.2135, 0.6071], ["Be", 0.6558, 0.8827, 0.9135], ["Be", 0.9379, 0.3468, 0.6173], ["Be", 0.5188, 0.7441, 0.7994], ["O", 0.9481, 0.1966, 0.8545], ["O", 0.2105, 0.3419, 0.5287], ["Be", 0.2706, 0.4424, 0.7942], ["Be", 0.8944, 0.6829, 0.568], ["Be", 0.5956, 0.3757, 0.6537], ["Be", 0.248, 0.9723, 0.5261], ["O", 0.9618, 0.8133, 0.9367], ["O", 0.1485, 0.547, 0.6626], ["O", 0.37, 0.9127, 0.5004], ["O", 0.647, 0.4373, 0.6941], ["Be", 0.0933, 0.5812, 0.5414], ["O", 0.8875, 0.878, 0.502], ["O", 0.9612, 0.0024, 0.8026], ["Be", 0.7124, 0.8154, 0.7783], ["O", 0.0746, 0.1698, 0.7544], ["Be", 0.1015, 0.1267, 0.7103], ["O", 0.1284, 0.346, 0.8756], ["Be", 0.0253, 0.6966, 0.9151], ["Be", 0.5816, 0.4286, 0.7402], ["Be", 0.8244, 0.1192, 0.5933], ["Be", 0.8446, 0.6034, 0.8694], ["Be", 0.1825, 0.2223, 0.7745], ["O", 0.0467, 0.3172, 0.5893], ["O", 0.3819, 0.7323, 0.8964], ["Be", 0.0629, 0.4698, 0.6844], ["Be", 0.4369, 0.045, 0.5886], ["O", 0.5476, 0.5561, 0.5436], ["Be", 0.6377, 0.3482, 0.8069], ["O", 0.0364, 0.0312, 0.6857], ["Be", 0.2756, 0.4223, 0.5589], ["Be", 0.9298, 0.4712, 0.9188], ["O", 0.4864, 0.1654, 0.5763], ["Be", 0.9293, 0.82, 0.6308], ["O", 0.6143, 0.3535, 0.5635], ["O", 0.3429, 0.3638, 0.6665], ["O", 0.9741, 0.3796, 0.8055], ["O", 0.5464, 0.3238, 0.8428], ["O", 0.5296, 0.6589, 0.688], ["Be", 0.8648, 0.9076, 0.9105], ["Be", 0.8603, 0.4233, 0.8351], ["O", 0.7703, 0.3313, 0.8187], ["O", 0.5062, 0.9215, 0.5725], ["Be", 0.0722, 0.3999, 0.7741], ["O", 0.7469, 0.8695, 0.8725], ["Be", 0.2512, 0.01, 0.8872], ["O", 0.9437, 0.5945, 0.9003], ["O", 0.0232, 0.7912, 0.6688], ["O", 0.675, 0.9371, 0.7956], ["Be", 0.9164, 0.5175, 0.7383], ["O", 0.2576, 0.7385, 0.8249], ["O", 0.6376, 0.8494, 0.6424], ["O", 0.8378, 0.7652, 0.6001], ["O", 0.2756, 0.1433, 0.7882], ["Be", 0.8365, 0.942, 0.5408], ["Be", 0.826, 0.194, 0.8259], ["O", 0.2549, 0.5718, 0.8885], ["O", 0.8483, 0.8937, 0.6671], ["O", 0.0382, 0.6692, 0.8029], ["O", 0.2728, 0.9601, 0.8398], ["Be", 0.2535, 0.7171, 0.8792], ["O", 0.8317, 0.4068, 0.5934], ["Be", 0.8359, 0.1612, 0.6603], ["O", 0.7079, 0.6042, 0.6318], ["Be", 0.9684, 0.1157, 0.7767], ["O", 0.5318, 0.4732, 0.6302], ["O", 0.6087, 0.2574, 0.6376], ["O", 0.656, 0.547, 0.9489], ["Be", 0.1324, 0.2278, 0.9074], ["Be", 0.3292, 0.716, 0.5995], ["O", 0.1143, 0.7605, 0.8811], ["O", 0.7909, 0.2032, 0.9223], ["O", 0.8399, 0.7876, 0.8029], ["O", 0.7844, 0.0794, 0.8507], ["O", 0.4004, 0.8756, 0.9631], ["O", 0.6105, 0.4906, 0.7883], ["Be", 0.4395, 0.8412, 0.916], ["Be", 0.5989, 0.2354, 0.5872], ["O", 0.6043, 0.3357, 0.9247], ["O", 0.8271, 0.5602, 0.8196], ["O", 0.6284, 0.1216, 0.4927], ["O", 0.0149, 0.2221, 0.9318], ["Be", 0.4061, 0.6799, 0.6622], ["Be", 0.7365, 0.7586, 0.8471], ["Be", 0.1021, 0.7845, 0.5673], ["Be", 0.3939, 0.4576, 0.631], ["O", 0.31, 0.0149, 0.5696], ["Be", 0.2317, 0.4138, 0.8906], ["O", 0.7026, 0.8026, 0.7267], ["O", 0.6344, 0.1698, 0.9818], ["O", 0.6723, 0.6538, 0.489], ["Be", 0.7419, 0.3239, 0.5588], ["O", 0.5819, 0.1054, 0.6999], ["Be", 0.2466, 0.7665, 0.7312], ["O", 0.3233, 0.6729, 0.7045], ["O", 0.468, 0.8655, 0.7959], ["Be", 0.4392, 0.6101, 0.7268], ["Be", 0.576, 0.4625, 0.924], ["Be", 0.1189, 0.7277, 0.8336], ["O", 0.4822, 0.51, 0.8937], ["O", 0.4504, 0.472, 0.7344], ["Be", 0.6817, 0.6286, 0.5378], ["Be", 0.3944, 0.3575, 0.7128], ["O", 0.4022, 0.7955, 0.634], ["O", 0.0037, 0.4697, 0.5292], ["O", 0.9047, 0.43, 0.966], ["O", 0.7273, 0.1794, 0.5664], ["O", 0.4402, 0.6478, 0.7798], ["Be", 0.5054, 0.0077, 0.6877], ["Be", 0.7757, 0.5269, 0.601], ["O", 0.733, 0.658, 0.8804], ["O", 0.9108, 0.1965, 0.6225], ["Be", 0.8858, 0.3434, 0.6959], ["Be", 0.0171, 0.9955, 0.5883], ["Be", 0.9058, 0.242, 0.9029], ["Be", 0.7335, 0.0994, 0.8989], ["O", 0.6455, 0.7132, 0.8073], ["Be", 0.3901, 0.5997, 0.8954], ["O", 0.29, 0.8654, 0.7555], ["Be", 0.8193, 0.8343, 0.7118], ["Be", 0.9772, 0.9167, 0.6916], ["O", 0.1906, 0.3495, 0.7788], ["O", 0.8051, 0.583, 0.5545], ["Be", 0.0636, 0.8956, 0.9083], ["O", 0.807, 0.3561, 0.516], ["Be", 0.1098, 0.6076, 0.7664], ["O", 0.7067, 0.9573, 0.5441], ["Be", 0.4177, 0.8802, 0.7497], ["O", 0.2161, 0.4422, 0.9471], ["Be", 0.3397, 0.9109, 0.6469], ["O", 0.2386, 0.2167, 0.9438], ["Be", 0.3923, 0.1599, 0.7705], ["Be", 0.6472, 0.1554, 0.663], ["Be", 0.2042, 0.5843, 0.6176], ["Be", 0.7233, 0.3357, 0.7203], ["O", 0.2147, 0.9245, 0.6526], ["Be", 0.0118, 0.3251, 0.8534], ["O", 0.3462, 0.331, 0.8919], ["Be", 0.7344, 0.9657, 0.8377], ["O", 0.6292, 0.7391, 0.5669], ["Be", 0.2747, 0.2488, 0.6552], ["Be", 0.6239, 0.872, 0.5609], ["O", 0.1641, 0.8583, 0.528], ["Be", 0.3952, 0.2571, 0.586], ["O", 0.1967, 0.1601, 0.6784], ["Be", 0.4416, 0.4012, 0.8612], ["O", 0.9703, 0.393, 0.665], ["Be", 0.1847, 0.5622, 0.9321], ["O", 0.1809, 0.9517, 0.9238], ["Be", 0.3133, 0.6378, 0.8002], ["Be", 0.5792, 0.2617, 0.8837], ["O", 0.494, 0.8884, 0.7101], ["O", 0.0485, 0.487, 0.7364], ["Be", 0.0351, 0.198, 0.6045], ["Be", 0.5091, 0.8809, 0.6242], ["Be", 0.3082, 0.1926, 0.8997], ["Be", 0.1295, 0.8258, 0.6364], ["O", 0.0365, 0.8731, 0.6], ["O", 0.9022, 0.0281, 0.5686], ["Be", 0.9065, 0.6711, 0.7904], ["Be", 0.7372, 0.9426, 0.6496], ["Be", 0.5476, 0.1848, 0.741], ["Be", 0.5515, 0.9772, 0.7922], ["Be", 0.9362, 0.0541, 0.8516], ["O", 0.3479, 0.5914, 0.6261], ["O", 0.3933, 0.3942, 0.5796], ["O", 0.3954, 0.3654, 0.9818], ["O", 0.7549, 0.978, 0.934], ["O", 0.1078, 0.647, 0.9536], ["O", 0.0184, 0.6825, 0.557], ["O", 0.1817, 0.5088, 0.5746], ["O", 0.1312, 0.7005, 0.7281], ["Be", 0.8729, 0.4513, 0.5421], ["Be", 0.234, 0.1062, 0.5897], ["O", 0.6286, 0.771, 0.9434], ["Be", 0.2434, 0.0824, 0.8286], ["O", 0.7945, 0.2512, 0.6901], ["O", 0.9375, 0.8592, 0.7359], ["Be", 0.5289, 0.4455, 0.5759], ["Be", 0.4085, 0.8658, 0.5449], ["Be", 0.7108, 0.732, 0.6141], ["Be", 0.3047, 0.8649, 0.8091], ["Be", 0.148, 0.0421, 0.6564], ["O", 0.4201, 0.2452, 0.7345]]}, "structure_after_r2scan": {"lattice_angstrom": [[11.81, 0.0, 0.0], [0.0, 11.81, 0.0], [0.0, 0.0, 31.142]], "sites_fractional": [["In", 0.0173, 0.9685, 0.4783], ["In", 0.2089, 0.2191, 0.481], ["In", 0.0249, 0.5065, 0.4662], ["In", 0.2349, 0.746, 0.4836], ["In", 0.489, 0.005, 0.4695], ["In", 0.7349, 0.2395, 0.4714], ["In", 0.5354, 0.5328, 0.4744], ["In", 0.7689, 0.7685, 0.4651], ["P", 0.1271, 0.3589, 0.4249], ["P", 0.3624, 0.1358, 0.4292], ["P", 0.1323, 0.8621, 0.4242], ["P", 0.3749, 0.6296, 0.4337], ["P", 0.6207, 0.3778, 0.4273], ["P", 0.8837, 0.1165, 0.4334], ["P", 0.6209, 0.8802, 0.4251], ["P", 0.8829, 0.6235, 0.4247], ["In", 0.9928, 0.2428, 0.3791], ["In", 0.2493, 0.0003, 0.3797], ["In", 0.0021, 0.7503, 0.3767], ["In", 0.2548, 0.4998, 0.3816], ["In", 0.4957, 0.2509, 0.3797], ["In", 0.7545, 0.0053, 0.3803], ["In", 0.4966, 0.7472, 0.3801], ["In", 0.7501, 0.4993, 0.379], ["P", 0.125, 0.125, 0.3318], ["P", 0.375, 0.375, 0.3318], ["P", 0.125, 0.625, 0.3318], ["P", 0.375, 0.875, 0.3318], ["P", 0.625, 0.125, 0.3318], ["P", 0.875, 0.375, 0.3318], ["P", 0.625, 0.625, 0.3318], ["P", 0.875, 0.875, 0.3318], ["In", 0.0, 0.0, 0.2844], ["In", 0.25, 0.25, 0.2844], ["In", 0.0, 0.5, 0.2844], ["In", 0.25, 0.75, 0.2844], ["In", 0.5, 0.0, 0.2844], ["In", 0.75, 0.25, 0.2844], ["In", 0.5, 0.5, 0.2844], ["In", 0.75, 0.75, 0.2844], ["P", 0.125, 0.375, 0.237], ["P", 0.375, 0.125, 0.237], ["P", 0.125, 0.875, 0.237], ["P", 0.375, 0.625, 0.237], ["P", 0.625, 0.375, 0.237], ["P", 0.875, 0.125, 0.237], ["P", 0.625, 0.875, 0.237], ["P", 0.875, 0.625, 0.237], ["In", 0.0, 0.25, 0.1896], ["In", 0.25, 0.0, 0.1896], ["In", 0.0, 0.75, 0.1896], ["In", 0.25, 0.5, 0.1896], ["In", 0.5, 0.25, 0.1896], ["In", 0.75, 0.0, 0.1896], ["In", 0.5, 0.75, 0.1896], ["In", 0.75, 0.5, 0.1896], ["P", 0.125, 0.125, 0.1422], ["P", 0.375, 0.375, 0.1422], ["P", 0.125, 0.625, 0.1422], ["P", 0.375, 0.875, 0.1422], ["P", 0.625, 0.125, 0.1422], ["P", 0.875, 0.375, 0.1422], ["P", 0.625, 0.625, 0.1422], ["P", 0.875, 0.875, 0.1422], ["In", 0.0048, 0.998, 0.0911], ["In", 0.2504, 0.2419, 0.0939], ["In", 0.9947, 0.5049, 0.0948], ["In", 0.2476, 0.7552, 0.0919], ["In", 0.4969, 0.0011, 0.0942], ["In", 0.7574, 0.2442, 0.0943], ["In", 0.5009, 0.504, 0.0955], ["In", 0.7507, 0.7518, 0.0945], ["P", 0.1207, 0.3732, 0.051], ["P", 0.3629, 0.109, 0.0444], ["P", 0.1376, 0.8854, 0.0405], ["P", 0.3873, 0.634, 0.0449], ["P", 0.6334, 0.3807, 0.0522], ["P", 0.8903, 0.1364, 0.0431], ["P", 0.6369, 0.8896, 0.0486], ["P", 0.8731, 0.6303, 0.0449], ["In", 0.0014, 0.2836, 0.9919], ["In", 0.2748, 0.996, 0.977], ["In", 0.0145, 0.7465, 0.0002], ["In", 0.2751, 0.4755, 0.0122], ["In", 0.4979, 0.2517, 0.0132], ["In", 0.7423, 0.0326, 0.999], ["In", 0.5132, 0.7736, 0.0003], ["In", 0.7587, 0.4888, 0.9998], ["Be", 0.9051, 0.876, 0.7888], ["Be", 0.0821, 0.3799, 0.557], ["Be", 0.6624, 0.0766, 0.5382], ["O", 0.8907, 0.6319, 0.7404], ["O", 0.8915, 0.3764, 0.8844], ["Be", 0.6624, 0.6485, 0.9278], ["O", 0.143, 0.601, 0.5], ["O", 0.4854, 0.0755, 0.7805], ["Be", 0.8486, 0.3049, 0.7824], ["Be", 0.9852, 0.7236, 0.7203], ["Be", 0.6701, 0.2307, 0.9469], ["Be", 0.6767, 0.5688, 0.8103], ["Be", 0.4882, 0.0329, 0.904], ["O", 0.367, 0.4435, 0.822], ["O", 0.2129, 0.5454, 0.7817], ["Be", 0.1851, 0.6069, 0.7005], ["Be", 0.577, 0.783, 0.7007], ["O", 0.5838, 0.1209, 0.8979], ["Be", 0.5919, 0.5468, 0.6654], ["O", 0.1539, 0.0625, 0.5069], ["Be", 0.4569, 0.4958, 0.7916], ["O", 0.1906, 0.1248, 0.8755], ["O", 0.8465, 0.1749, 0.7794], ["O", 0.5199, 0.9075, 0.9017], ["O", 0.1791, 0.7171, 0.6093], ["Be", 0.4954, 0.665, 0.5606], ["O", 0.9518, 0.9567, 0.8903], ["O", 0.6103, 0.2859, 0.7569], ["O", 0.0896, 0.075, 0.6059], ["O", 0.7288, 0.0605, 0.6444], ["O", 0.4275, 0.9856, 0.6453], ["O", 0.3795, 0.7241, 0.5571], ["Be", 0.2949, 0.3234, 0.9488], ["O", 0.3615, 0.0616, 0.9139], ["O", 0.827, 0.3905, 0.7406], ["O", 0.2709, 0.2022, 0.6101], ["Be", 0.6441, 0.8706, 0.9168], ["Be", 0.9205, 0.3351, 0.6201], ["Be", 0.5035, 0.7296, 0.8029], ["O", 0.9341, 0.184, 0.8571], ["O", 0.1945, 0.3315, 0.5317], ["Be", 0.2554, 0.4279, 0.7969], ["Be", 0.8794, 0.6714, 0.5713], ["Be", 0.5788, 0.3626, 0.6566], ["Be", 0.2336, 0.9619, 0.5293], ["O", 0.9491, 0.8025, 0.9398], ["O", 0.1321, 0.5351, 0.666], ["O", 0.3585, 0.9045, 0.5038], ["O", 0.63, 0.4229, 0.6975], ["Be", 0.0793, 0.5712, 0.5446], ["O", 0.8763, 0.8735, 0.5035], ["O", 0.9453, 0.9894, 0.8059], ["Be", 0.6972, 0.8013, 0.7816], ["O", 0.0574, 0.1574, 0.7574], ["Be", 0.0819, 0.1161, 0.7128], ["O", 0.1146, 0.3352, 0.8779], ["Be", 0.0124, 0.6853, 0.9182], ["Be", 0.5649, 0.4141, 0.7435], ["Be", 0.8088, 0.1074, 0.5959], ["Be", 0.8319, 0.5901, 0.8721], ["Be", 0.1673, 0.2076, 0.7769], ["O", 0.0289, 0.3053, 0.5916], ["O", 0.3671, 0.7201, 0.8996], ["Be", 0.0469, 0.4562, 0.6871], ["Be", 0.4208, 0.0339, 0.5917], ["O", 0.5348, 0.5456, 0.5465], ["Be", 0.6224, 0.3339, 0.8105], ["O", 0.0179, 0.0195, 0.6886], ["Be", 0.2593, 0.4117, 0.5618], ["Be", 0.9186, 0.4599, 0.9211], ["O", 0.4696, 0.1542, 0.5792], ["Be", 0.914, 0.8078, 0.6341], ["O", 0.5983, 0.3419, 0.5669], ["O", 0.3265, 0.3511, 0.6698], ["O", 0.9592, 0.3658, 0.8078], ["O", 0.5327, 0.3104, 0.847], ["O", 0.5127, 0.6453, 0.6914], ["Be", 0.8521, 0.8966, 0.9138], ["Be", 0.8447, 0.41, 0.8379], ["O", 0.7549, 0.3178, 0.8222], ["O", 0.492, 0.9106, 0.5762], ["Be", 0.0569, 0.3842, 0.7761], ["O", 0.7328, 0.8574, 0.8755], ["Be", 0.2371, 0.9972, 0.8917], ["O", 0.9317, 0.5832, 0.9029], ["O", 0.0072, 0.7783, 0.6722], ["O", 0.6606, 0.9237, 0.7988], ["Be", 0.9006, 0.5037, 0.7411], ["O", 0.2418, 0.7242, 0.8279], ["O", 0.6211, 0.8376, 0.646], ["O", 0.8226, 0.7524, 0.6039], ["O", 0.2593, 0.1286, 0.7918], ["Be", 0.8225, 0.9337, 0.5422], ["Be", 0.8106, 0.1806, 0.8291], ["O", 0.2415, 0.5587, 0.8913], ["O", 0.8314, 0.8807, 0.6707], ["O", 0.0224, 0.6533, 0.8065], ["O", 0.2574, 0.9463, 0.8441], ["Be", 0.239, 0.7042, 0.882], ["O", 0.8154, 0.3959, 0.5968], ["Be", 0.8192, 0.1479, 0.6632], ["O", 0.6919, 0.592, 0.6355], ["Be", 0.9517, 0.1024, 0.7798], ["O", 0.5154, 0.4608, 0.6335], ["O", 0.5917, 0.244, 0.6408], ["O", 0.6447, 0.5357, 0.9521], ["Be", 0.1196, 0.2161, 0.9095], ["Be", 0.3137, 0.705, 0.6027], ["O", 0.1008, 0.7472, 0.8842], ["O", 0.7789, 0.1913, 0.9251], ["O", 0.8251, 0.7737, 0.8063], ["O", 0.7682, 0.0674, 0.8541], ["O", 0.3884, 0.8587, 0.9674], ["O", 0.5944, 0.4766, 0.7917], ["Be", 0.4246, 0.8279, 0.9196], ["Be", 0.5824, 0.2238, 0.5902], ["O", 0.5918, 0.3242, 0.9289], ["O", 0.8112, 0.5457, 0.8225], ["O", 0.617, 0.1137, 0.495], ["O", 0.0026, 0.2103, 0.9339], ["Be", 0.3894, 0.6675, 0.6655], ["Be", 0.7235, 0.7461, 0.8504], ["Be", 0.0879, 0.7746, 0.5701], ["Be", 0.3774, 0.4451, 0.634], ["O", 0.2945, 0.0037, 0.5735], ["Be", 0.2185, 0.4019, 0.893], ["O", 0.687, 0.7874, 0.7303], ["O", 0.6308, 0.1632, 0.9867], ["O", 0.661, 0.6487, 0.4924], ["Be", 0.7257, 0.3132, 0.5617], ["O", 0.5661, 0.0915, 0.7033], ["Be", 0.2304, 0.7547, 0.734], ["O", 0.3067, 0.66, 0.708], ["O", 0.4539, 0.8511, 0.7995], ["Be", 0.4228, 0.5961, 0.7299], ["Be", 0.5643, 0.4517, 0.9272], ["Be", 0.1032, 0.7122, 0.837], ["O", 0.4694, 0.4982, 0.8969], ["O", 0.4337, 0.4578, 0.7379], ["Be", 0.6683, 0.6199, 0.5407], ["Be", 0.3772, 0.3434, 0.7161], ["O", 0.3858, 0.7839, 0.6376], ["O", 0.9892, 0.4598, 0.5317], ["O", 0.899, 0.421, 0.9686], ["O", 0.7118, 0.1682, 0.5696], ["O", 0.4246, 0.6335, 0.7831], ["Be", 0.4888, 0.994, 0.6913], ["Be", 0.7595, 0.5155, 0.6042], ["O", 0.7216, 0.6458, 0.8836], ["O", 0.8941, 0.1845, 0.6256], ["Be", 0.8687, 0.3303, 0.6987], ["Be", 0.002, 0.9833, 0.5905], ["Be", 0.893, 0.2297, 0.9055], ["Be", 0.7195, 0.0871, 0.9024], ["O", 0.6303, 0.699, 0.8108], ["Be", 0.3767, 0.5876, 0.8983], ["O", 0.2743, 0.8514, 0.7594], ["Be", 0.8032, 0.8201, 0.7151], ["Be", 0.96, 0.9045, 0.695], ["O", 0.176, 0.3351, 0.7807], ["O", 0.79, 0.5723, 0.558], ["Be", 0.0495, 0.8846, 0.9115], ["O", 0.7914, 0.3462, 0.5195], ["Be", 0.0941, 0.5938, 0.7698], ["O", 0.6922, 0.9468, 0.5465], ["Be", 0.4019, 0.8668, 0.7536], ["O", 0.2018, 0.4321, 0.9505], ["Be", 0.3223, 0.8997, 0.6493], ["O", 0.2226, 0.2094, 0.9477], ["Be", 0.3759, 0.1453, 0.7737], ["Be", 0.6296, 0.1411, 0.6658], ["Be", 0.188, 0.5729, 0.621], ["Be", 0.7061, 0.3213, 0.7232], ["O", 0.1976, 0.9134, 0.6564], ["Be", 0.9982, 0.3134, 0.8558], ["O", 0.3326, 0.3188, 0.8957], ["Be", 0.7194, 0.9536, 0.8408], ["O", 0.6144, 0.7288, 0.5705], ["Be", 0.257, 0.2375, 0.658], ["Be", 0.6094, 0.8617, 0.5636], ["O", 0.1525, 0.8479, 0.5324], ["Be", 0.3781, 0.246, 0.5886], ["O", 0.177, 0.1502, 0.6812], ["Be", 0.4272, 0.3877, 0.8647], ["O", 0.954, 0.3796, 0.668], ["Be", 0.1712, 0.5511, 0.9348], ["O", 0.167, 0.9375, 0.9279], ["Be", 0.2975, 0.6244, 0.803], ["Be", 0.5651, 0.2488, 0.888], ["O", 0.4786, 0.8753, 0.7142], ["O", 0.0328, 0.4731, 0.7391], ["Be", 0.018, 0.1863, 0.6071], ["Be", 0.4935, 0.8689, 0.6275], ["Be", 0.2946, 0.1792, 0.9049], ["Be", 0.1137, 0.8141, 0.6398], ["O", 0.0203, 0.8618, 0.6035], ["O", 0.8873, 0.0178, 0.5712], ["Be", 0.8914, 0.6575, 0.7933], ["Be", 0.7211, 0.9297, 0.6527], ["Be", 0.5312, 0.1705, 0.7442], ["Be", 0.5367, 0.9628, 0.7952], ["Be", 0.9227, 0.0418, 0.8547], ["O", 0.3323, 0.5794, 0.6295], ["O", 0.377, 0.3829, 0.5826], ["O", 0.3839, 0.3583, 0.9842], ["O", 0.7434, 0.9674, 0.9368], ["O", 0.0966, 0.6374, 0.9567], ["O", 0.0037, 0.6717, 0.5607], ["O", 0.1657, 0.4978, 0.5781], ["O", 0.1152, 0.6878, 0.7319], ["Be", 0.8585, 0.4409, 0.5445], ["Be", 0.2171, 0.0953, 0.5922], ["O", 0.6232, 0.76, 0.9471], ["Be", 0.229, 0.0691, 0.8327], ["O", 0.7784, 0.2375, 0.6934], ["O", 0.9214, 0.846, 0.7393], ["Be", 0.5135, 0.4347, 0.5785], ["Be", 0.3963, 0.8543, 0.5475], ["Be", 0.6952, 0.7195, 0.6173], ["Be", 0.2865, 0.8511, 0.8128], ["Be", 0.1296, 0.0307, 0.6592], ["O", 0.4036, 0.2314, 0.738]]}, "definitions": "The barrier for holes is the channel's valence edge less the insulator's, and that for electrons is the insulator's conduction edge less the channel's. By our own rule, the glass's valence edge passes over one filled level for every 20 anions, which in oxides usually puts it 0.2 to 0.7 eV under the highest, and with nitrogen can put it further. Its conduction edge passes over up to as many empty levels that are spread over fewer than ten atoms.", "run_times": ["r²SCAN and HSE06 on the channel's crystal in our DFT code (8 atoms): 28 s on 16 vCPUs (AMD EPYC).", "melt, quench and vibrations of the glass with PET-MAD, 6 runs (152 atoms): 3,662 to 5,825 s each on 4 vCPUs (AMD EPYC).", "r²SCAN relaxation of the glass in our DFT code, 6 runs (152 atoms): 61 to 230 s each on 16 vCPUs (AMD EPYC, Intel Xeon).", "levels of the glass in our DFT code, once with HSE06 and twice with dielectric-dependent PBE0, 6 runs (152 atoms): 126 to 235 s each on 16 vCPUs (AMD EPYC, Intel Xeon).", "melt and quench of the insulator on the channel with PET-MAD, 10 runs (310 atoms): 820 to 2,294 s each on 16 vCPUs (AMD EPYC, Intel Xeon).", "r²SCAN relaxation of the stack in our DFT code, 10 runs (310 atoms): 160 to 337 s each on 16 vCPUs (AMD EPYC, Intel Xeon)."]}